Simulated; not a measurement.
{"formula": "TiNbO4", "space_group": "Cm", "property": "surface energy and work function", "of": {"face": "(0 0 1)", "terminations": ["half a plane of Ti, with O at 0.81 Å beneath it as cut", "half a plane of Ti, with O at 0.99 Å beneath it as cut"]}, "method": {"name": "r²SCAN on a slab", "program": "dft", "known_error": "In our r²SCAN tests on four faces of Fe and Ni, work functions were 0.25 to 1.0 eV too low, and Fe's mean surface energy matched measurement; other magnets' are untested."}, "notes": ["The slab was started in the crystal's magnetic order, and no other was tried at the face.", "The surface stress is rough: in our test on one face of a metal, it went from 0.8 to 1.9 N/m with the mesh and the thickness.", "The moments are sizes, for each element's outermost atoms, however deep those lie. Each is within a sphere whose radius is about 0.4 of its atom's shortest bond, so a change in that bond at the face changes the value by that alone.", "The cut leaves half of one plane on each side, and a face that ends in a whole plane can have very different values.", "The cut breaks 13.3 Ti–O (1.92 to 2.07 Å) and 3.3 Nb–O (1.93 Å) bonds per nm², for the two new faces together.", "The slab's two sides differ, so its energy and stress are their means, and any pair of numbers is in the order of the terminations.", "The slab's atoms weren't shaken in DFT, so any distortion that orders the orbitals at the face may have been missed. In our tests with a U on six faces whose ions have a choice of orbitals, shaking lowered two surface energies, by 12 and 23%.", "The slab is bare and stoichiometric. A learned potential (PET-OMat) chose its cut and starting positions, from which r²SCAN relaxed it, with its middle held. A reconstruction may have been missed, and no other thickness was tried.", "The remaining notes are on the crystal's structure and ground state.", "Without a U, r²SCAN can turn an insulating oxide or halide with moments into a metal.", "r²SCAN can give a metal moments that are too large, or that the real one lacks, and can choose the wrong order."], "caution": "Some of these results are doubtful; see the notes after them.", "structure": {"cell": {"a": 8.993, "b": 6.694, "c": 7.334, "beta": 114.33}, "sites": [["Ti", "2a", 0, 0, 0], ["Ti", "2a", 0.0275, 0, 0.5329], ["Ti", "2a", 0.3323, 0, 0.8425], ["Nb", "2a", 0.3523, 0, 0.3507], ["Nb", "2a", 0.6706, 0, 0.6633], ["Nb", "2a", 0.6818, 0, 0.1677], ["O", "2a", 0.1077, 0, 0.8204], ["O", "2a", 0.2431, 0, 0.5444], ["O", "2a", 0.4426, 0, 0.1485], ["O", "2a", 0.5758, 0, 0.8786], ["O", "2a", 0.7692, 0, 0.4757], ["O", "2a", 0.9045, 0, 0.2134], ["O", "4b", -0.0023, 0.2838, 0.51], ["O", "4b", 0.1673, 0.2002, 0.1762], ["O", "4b", 0.3455, 0.2981, 0.8513]], "relaxed_in": "r²SCAN", "starting_structure": "a calculated one from the Alexandria database", "slab": {"atoms": 72, "thickness_A": 13.4, "surface_cell": {"a": 6.69, "b": 8.99, "gamma": 90.0}}}, "values": {"mean_surface_energy_J_per_m2": 1.28, "work_function_eV": [3.74, 3.58], "mean_tensile_surface_stress_averaged_over_directions_N_per_m": -0.5, "outer_atoms_move_out_from_slab_middle_A": [{"Ti": -0.37}, {"Ti": -0.53}], "moment_within_spheres_of_topmost_atoms_μB": [{"Ti": 0.36}, {"Ti": 0.4}], "their_moment_within_spheres_in_the_crystal_μB": [{"Ti": 0.03}, {"Ti": 0.03}]}, "ground_state": {"method": "r²SCAN", "program": "dft", "energy_above_hull_meV_per_atom": 22, "magnetic_order": "antiferromagnetic"}, "notes_on_the_results": {"notes": ["In r²SCAN+U (U = 1.4 eV on Ti) the crystal has a gap of 0.15 eV. Here it's relaxed and cut without the U, which our slabs keep only for closed shells, or for magnets with a clear gap. The slab's d or f electrons may still have settled in other orbitals than the crystal's, which isn't checked directly.", "Another cut of this face gives 1.42 J/m², as the mean of its two sides.", "Another cut of this face gives 1.35 J/m², as the mean of its two sides."]}, "run_times": {"this_property": ["The learned potential PET-OMat, first guess at the structure, which DFT may not use (36 atoms): 14 s on 4 vCPUs (AMD EPYC).", "The learned potential PET-OMat, screening and relaxations of candidate slabs, 5 runs: from 16 s (at most 96 atoms) to 14 min (at most 171 atoms, 10 faces) on 16 vCPUs (AMD EPYC), summing to 33 min.", "r²SCAN relaxation in a fixed cell (144 atoms, 15 k-points, spin-polarised, cell with vacuum, 8 steps): 5.5 min on 32 vCPUs (Intel Xeon).", "r²SCAN relaxation in a fixed cell, 6 runs (spin-polarised, cell with vacuum): from 4.7 min (36 atoms, 49 k-points, 11 steps) to 36 min (108 atoms, 21 k-points, 16 steps) on 16 vCPUs (Intel Xeon), summing to 97 min.", "r²SCAN single point, 2 runs (spin-polarised): 4.3 min (72 atoms, 250 k-points) and 9.7 min (144 atoms, 28 k-points, cell with vacuum) on 32 vCPUs (Intel Xeon).", "r²SCAN single point, 9 runs (spin-polarised): from 3.6 min (36 atoms, 500 k-points) to 26 min (108 atoms, 40 k-points, cell with vacuum) on 16 vCPUs (Intel Xeon), summing to 93 min.", "Together these used 70 vCPU-hours.", "These runs were for 6 cuts of its faces together."]}}